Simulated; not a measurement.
{"formula": "Ca2LaSbO6", "space_group": "R-3", "property": "electric field gradients and quadrupole couplings", "method": {"name": "r²SCAN", "program": "dft", "known_error": "In our tests on 74 crystals, 83 quadrupole couplings of various elements lay typically 10% from the measured ones, and within 25% four times in five, though small ones can be far off."}, "notes": ["The gradients are for atoms at rest. Vzz is the tensor's principal value of largest size. A coupling is the size of eQVzz/h, for the isotope's tabulated quadrupole moment Q (Stone, IAEA, INDC(NDS)-0833, 2021).", "Spin–orbit coupling is left out, which can move the gradients at and beside Sb. In our tests it moved some heavy elements' by next to nothing, and Bi's in Bi₂Se₃ by over half.", "The remaining notes are on the crystal's structure and ground state.", "The gap in r²SCAN is typically 20 to 30% too narrow, by our tests."], "structure": {"cell": {"a": 5.932, "c": 14.24}, "sites": [["Ca", "6c", 0, 0, 0.2784], ["La", "3a", 0, 0, 0], ["Sb", "3b", 0, 0, 0.5], ["O", "18f", 0.0506, 0.4099, 0.2504]], "relaxed_in": "r²SCAN", "starting_structure": "a guess, made by putting other elements into a structure that a learned potential had relaxed, and scaling its cell"}, "values": {"sites": {"Ca": {"Vzz_1e21_V_per_m2": 3.65, "asymmetry": 0.0, "isotope": "43Ca", "quadrupole_coupling_size_MHz": 3.6, "highest_NQR_line_MHz": 0.772}, "La": {"Vzz_1e21_V_per_m2": 13.6, "asymmetry": 0.0, "isotope": "139La", "quadrupole_coupling_size_MHz": 67.6, "highest_NQR_line_MHz": 14.5}, "Sb": {"Vzz_1e21_V_per_m2": -2.52, "asymmetry": 0.0, "Vzz_axis": "along c", "isotope": "121Sb", "quadrupole_coupling_size_MHz": 33.1, "highest_NQR_line_MHz": 9.94}, "O": {"Vzz_1e21_V_per_m2": 7.12, "asymmetry": 0.32, "isotope": "17O", "quadrupole_coupling_size_MHz": 4.4, "highest_NQR_line_MHz": 1.3}}}, "ground_state": {"method": "r²SCAN", "program": "dft", "energy_above_hull_meV_per_atom": 83, "magnetic_order": "none"}, "notes_on_the_results": {"notes": ["By Löwdin's projections, Sb's p orbital along the axis of Vzz holds 0.61 electrons, and the two across it 0.60 each on average. These counts move charge from anions to cations, so they compare only between sites with like neighbours, and to about 0.03 electron. In our tests an imbalance of under 0.2 electron followed the gradient poorly.", "The remaining notes are on the crystal's structure and ground state.", "The crystal lies 83 meV per atom above another structure of this formula, one from the Materials Project in space group Pc."]}, "run_times": {"this_property": ["r²SCAN single point with electric field gradients (10 atoms, 7×7×7 k-mesh): 18 s on 4 vCPUs (Intel Xeon).", "r²SCAN single point (10 atoms, 7×7×7 k-mesh): 20 s on 4 vCPUs (Intel Xeon).", "Together these used 2.5 vCPU-minutes."]}}